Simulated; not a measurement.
{"formula": "Ga2GeSe", "space_group": "I-42d", "property": "point defect", "of": {"defect": "Si on Ga's site"}, "method": {"name": "HSE06 supercell at one k-point, with the atoms held where r²SCAN left them after a search in PBEsol, and corrected for its size", "program": "VASP 6.6.1, with our DFT code for the band gap and the permittivities, and pydefect 0.10.1 for the correction", "known_error": "Twenty donors' levels were 0.13 eV from measured ones on average, but the eight deeper than 0.1 eV were 0.3 off and the worst 1.2."}, "notes": ["Charges from +1 to −1 were calculated, in a supercell of 48 atoms whose images lie 10.7 Å apart. There, at one mean-value k-point, away from Γ, VASP relaxed nine defect structures with PBEsol, and then, with r²SCAN, the best at each charge that the defect held. A relaxation stops, often at its first step in the second functional, once it is predicted to gain under 4 meV more in the first or 8 meV in the second, and that gain is counted. One that runs out of steps may have up to 50 meV left. The size correction (after Kumagai and Oba) uses a static permittivity of 15.5 to 16.4 by axis.", "Only the nearest neighbours are listed, so longer bonds may be left out.", "A shallow level's depth isn't the hybrid's own, since the model takes its mass and permittivity from the study in r²SCAN."], "values": {"host_band_gap_eV": 1.2, "stable_charges": [1, 0], "transition_levels": [{"charges": "+1/0", "above_valence_band_eV": 1.2, "below_conduction_band_eV": 0.0, "kind": "shallow donor"}]}, "structure": {"cell": {"a": 5.728, "c": 11.579}, "sites": [["Ga", "8d", 0.2283, 0.25, 0.125], ["Ge", "4a", 0, 0, 0], ["Se", "4b", 0, 0, 0.5]], "relaxed_in": "r²SCAN", "starting_structure": "a calculated one from the Alexandria database"}, "ground_state": {"method": "r²SCAN", "program": "our DFT code", "energy_above_hull_meV_per_atom": 0, "magnetic_order": "none"}, "notes_on_the_results": {"notes": ["VASP then ran HSE06 on three of the defect's structures and on the perfect cell, with the atoms held. Those are the states that were stable in r²SCAN or might become so, and the hybrid hasn't tested any other charge. The valence-band top is the perfect cell's highest level, moved by r²SCAN's step from its k-point to the true top, and the gap of 1.2 eV is HSE06's by our DFT code.", "As the Fermi level rises through the gap, the defect's charge goes from +1 to 0. (+1/0) is shallow: no deeper state of its electron was found, and a hydrogen-like model with a calculated band mass of 0.076 free-electron masses binds it by under 0.01 eV. No negative state was found to be stable in the gap (though the crossing (+1/−1) lies only 0.35 eV inside the conduction band).", "Counting from the valence-band top, the study from r²SCAN's energies, in the same gap, has (+1/0) shallow, under 0.01 eV from the conduction-band bottom by a hydrogen-like model.", "At a charge of +1, it has 2 Ge at 2.40 Å and 2 Se at 2.43 Å, where Ga had 2 Ge at 2.42 Å and 2 Se at 2.56 Å.", "The remaining notes are on the crystal's structure and ground state.", "At its size, the gap in r²SCAN is typically 20 to 40% too narrow, by our tests, and can be under half the real one."]}, "run_times": {"this_property": ["Our DFT code, r²SCAN single point (8 atoms, 75 k-points): 15 s on 4 vCPUs (Intel Xeon).", "Our DFT code, HSE06 single point with band energies (8 atoms, 75 k-points, bands at 1 k-point): 26 s on 16 vCPUs (AMD EPYC).", "Our DFT code, r²SCAN single point with band energies (8 atoms, 5×5×5 k-mesh, bands at 4 k-points): 10 s on 4 vCPUs (AMD EPYC).", "Our DFT code, r²SCAN DFPT Γ-point phonons, permittivity and Born charges with their ground state (8 atoms, 147 k-points, further k-points of its own for the field's response): 79 s on 16 vCPUs (AMD EPYC).", "pydefect, finite-size charge corrections, 10 runs: 2 to 3 s each on 4 vCPUs, summing to 24 s.", "Its runs, timed or not, include those on the perfect crystal, and the semilocal search for the defect's structures."]}}